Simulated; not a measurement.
{"formula": "Li2TlIO6", "space_group": "R3", "property": "refractive index and optical absorption", "method": {"name": "r²SCAN by independent particles, moved to HSE06's gap, without excitons, local fields, phonons or spin–orbit coupling", "program": "dft", "known_error": "In our tests on 54 crystals with direct gaps over 1.2 eV, it missed the refractive index measured below the gap by 3% on average, while Abbe numbers were about a quarter too high, and absorption near the edge was often only half the measured."}, "notes": ["If p, d or f levels of Tl and I form a band edge, spin–orbit coupling mixes them, which can brighten a weak or forbidden transition, though not one that parity forbids, and can shrink the spread between polarisations.", "The onsets share the error of HSE06's gap. In our tests on 150 semiconductors to which it gave 1 to 4 eV, HSE06 missed the measured gap by 0.3 eV on average, and was up to about 1 eV too narrow in ionic ones.", "In our tests on five halides of Tl or Pb, HSE06's gap with the coupling was 0.4 to 1.0 eV narrower than the measured one.", "The remaining notes are on the crystal's structure and ground state.", "The gap in r²SCAN is typically 20 to 30% too narrow, by our tests."], "values": {"refractive_index_at_long_wavelengths": 2.07, "electronic_permittivity": 4.3, "refractive_index_at_589_nm": 2.17, "refractive_index_at_589_nm_by_polarisation": {"across c": 2.16, "along c": 2.18}, "birefringence_at_long_wavelengths": 0.008, "birefringence_at_589_nm": 0.023, "abbe_number": null, "onset_of_direct_absorption_at_1_per_μm_eV": 2.99, "onset_above_band_gap_eV": 0.58, "onset_of_direct_absorption_at_10_per_μm_eV": 3.75, "direct_absorption_at_589_nm_per_μm": 0, "efficiency_of_an_ideal_solar_cell_0.5_μm_thick_by_direct_absorption_percent": 5.3}, "structure": {"cell": {"a": 5.224, "c": 14.068}, "sites": [["Li", "3a", 0, 0, 0], ["Li", "3a", 0, 0, 0.4845], ["Tl", "3a", 0, 0, 0.2109], ["I", "3a", 0, 0, 0.6984], ["O", "9b", 0.0134, 0.3125, 0.768], ["O", "9b", 0.0191, 0.7247, 0.6145]], "relaxed_in": "r²SCAN", "starting_structure": "a calculated one from the Alexandria database"}, "ground_state": {"method": "r²SCAN", "program": "dft", "energy_above_hull_meV_per_atom": 19, "magnetic_order": "none"}, "notes_on_the_results": {"notes": ["Every transition is moved up by 0.94 eV, which makes the least direct gap 2.65 eV, as in HSE06. The band gap in HSE06 is 2.41 eV, and without phonons nothing is absorbed between the two.", "The transition across r²SCAN's least direct gap, at Γ, is weak: its Kane energy 2|p|²/m is 0.06 eV, as a mean over polarisations (0.09 across c and 0.00 along c). That is summed over the 2 transitions within about 0.03 eV of the lowest. The first transition at that point whose mean Kane energy is 1 eV or more lies 0.44 eV higher.", "Direct absorption that is under 1 per μm, but can still matter in a thick piece, begins at the least direct gap of 2.65 eV.", "Some polarisation reaches 1 per μm at 2.94 eV, and at 3.03 eV all of them do, a spread of 0.09 eV. By axis, it is first reached at 3.03 eV across c and 2.94 eV along c.", "Up to 10 eV, the mean ε₂, smoothed by 0.1 eV, has peaks of 3.7 at 4.6 eV and 3.2 at 5.9 eV.", "The mean index rises by 0.0882 from 656 to 486 nm, for an Abbe number of 13.2, which doesn't count, since the crystal absorbs at or near those wavelengths.", "Sunlight (AM1.5G) offers 7.4 mA/cm² above the band gap of 2.41 eV, of which a film 500 nm thick on a mirror, with no reflection at its front, absorbs 2.8 by direct transitions. With only the radiative loss of a perfect absorber with that gap, a film's efficiency would be 5.3%."]}, "run_times": {"this_property": ["HSE06 single point with band energies (10 atoms, 5×5×5 k-mesh, bands at 4 k-points): 40 s on 16 vCPUs (Intel Xeon).", "r²SCAN single point with independent-particle optics (10 atoms, 162 k-points, 81-point k-mesh for the optics, 63 bands, k·p interpolation between the k-points): 30 s on 4 vCPUs (Intel Xeon).", "r²SCAN single point with independent-particle optics (10 atoms, 162 k-points, 1 k-point for the optics, 15 empty bands): 18 s on 4 vCPUs (Intel Xeon).", "Together these used 14 vCPU-minutes."]}}